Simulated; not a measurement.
{"formula": "LaNpSn6", "space_group": "P4/mmm", "property": "Mössbauer parameters", "of": {"nucleus": "237Np"}, "method": {"name": "r²SCAN", "program": "dft", "known_error": "In our tests its isomer shifts missed 6 measured ones by 6 mm/s on average, of a range of 92."}, "notes": ["The parameters are for atoms at rest. They are calculated with harder PAW data than usual. Velocities are for the γ ray of 59.54 keV. The coupling is eQVzz, for the ground level's tabulated quadrupole moment Q of +3886 mb (Stone, IAEA, INDC(NDS)-0833, 2021).", "The isomer shift is against NpAl₂, from the density at the nucleus by a straight line that is fitted to the measured shifts of 6 sites. So few sites, of which only one is in a metal, make the known error itself unsure. The one of Np(VI) was missed by 16 mm/s when it was left out of the fit. We haven't compared this nucleus's calculated couplings with measured ones.", "Spin–orbit coupling is left out, which can move the gradients at and beside Np and Sn. In our tests it moved some heavy elements' by next to nothing, and Bi's in Bi₂Se₃ by over half.", "The gradients are those of the magnetic state, whose order, uneven filling of the orbitals or slight distortion can give a site a gradient or an asymmetry that the structure's symmetry forbids.", "The remaining notes are on the crystal's structure and ground state.", "A partly filled 5f shell has several states in r²SCAN, and a calculation can end in one that is up to 0.1 eV per atom above the lowest, with another gap and another ranking of the magnetic orders. In our tests, r²SCAN's volumes for metals with moments on uranium, plutonium or americium ran from 6% too small to 15% too large.", "The ground state's moments on neptunium are the spins alone, without the orbital moments that spin–orbit coupling brings. The real moments on neptunium, and their order, may be quite different, and in many such metals they vanish.", "DFT can miss strong correlation in the 5f bands of neptunium, so the real states at the Fermi level may be quite different.", "r²SCAN can give a metal moments that are too large, or that the real one lacks, and can choose the wrong order."], "structure": {"cell": {"a": 4.761, "c": 9.443}, "sites": [["La", "1a", 0, 0, 0], ["Np", "1b", 0, 0, 0.5], ["Sn", "1c", 0.5, 0.5, 0], ["Sn", "1d", 0.5, 0.5, 0.5], ["Sn", "4i", 0, 0.5, 0.2561]], "relaxed_in": "r²SCAN", "starting_structure": "a calculated one from the Open Quantum Materials Database"}, "values": {"sites": {"Np": {"isomer_shift_mm_per_s": 21, "quadrupole_coupling_mm_per_s": null}}}, "ground_state": {"method": "r²SCAN", "program": "dft", "energy_above_hull_meV_per_atom": 0, "magnetic_order": "antiferromagnetic"}, "notes_on_the_results": {"notes": ["At Np the calculation gives a quadrupole coupling eQVzz of −8.21 mm/s, from Vzz = −4.20 along c and η = 0.55 (a coarser mesh of k-points changes it by 1.13 mm/s), with Vzz in 10²¹ V/m².", "No quadrupole coupling is given as a value, since the f shell may be partly filled, and this calculation can't be relied on for which of its orbitals are filled.", "No hyperfine field is given, since at Np it usually comes mostly from the 5f electrons' orbital moment, which needs spin–orbit coupling."]}, "run_times": {"this_property": ["r²SCAN single point with electric field gradients, 2 runs (32 atoms, spin-polarised, 800 eV cutoff): 1.8 min (72 k-points) and 3.4 min (120 k-points) on 32 vCPUs (AMD EPYC)."]}}